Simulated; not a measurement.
{"formula": "ZnInGaO4", "space_group": "R3m", "property": "a dopant's or impurity's charge states, levels and formation energy", "of": {"defect": "Er on In's site"}, "series": ["Guests on In's site in ZnInGaO4 (R3m)", "Er on In's site in different crystals"], "results": {"r²SCAN": {"method": {"name": "r²SCAN supercell at one k-point, searched from several starting structures in PBEsol, corrected for its size, and set against HSE06's band edges, with the 4f electrons of Er held in the core, as many as Er³⁺ has", "program": "VASP 6.6.1 for the supercells and the alignment of the band edges, and our DFT code for the host's permittivities, gap in HSE06 and competing phases, with our own scripts for the search, the relaxations and the size correction", "known_error": "As it's run here, against 16 measured levels of s and p elements on a site (12 in Si or Ge), this method was 0.09 eV off on average, or 7% of the gap (34% at worst), where guessing mid-gap is 31% off. That passed our mark. It gave no value for 2 more. The tests of the method as it's run here weren't blind: the calculation, and our rules for which values count, were refined after results on those cases had been seen, though nothing was fitted to them. Any level at which the 4f shell of Er gains or loses an electron is missing, and so is any charge that needs one. Formation energies were checked only for 8 interstitial 3d metals in Si, and were 0.43 eV (16%) from measured ones on average, and mostly too low.", "formation_energies": "They are VASP's, all raised by 0.37 eV, which is our DFT code's difference from it on single points at a charge of 0, each with its own elements. That is because VASP's PAW files here are lighter. The codes' difference can change with the guest's valence and bonds, so at another charge most of that shift may not apply."}, "values": {"host_band_gap_in_HSE06_eV": 3.03, "stable_charges": [0], "further_charges_may_be_stable": true, "transition_levels": [], "formation_energy_with_fermi_level_at_valence_band_top_eV": {"0": 0.46}, "formation_energy_with_fermi_level_in_mid_gap_eV": 0.46, "growth_for_these_energies": {"favours_the_defect": "most", "chemical_potentials_from_elements_at_0_K_eV": {"Er": -5.07, "In": -0.02}, "in_equilibrium_with": ["the phases into which the crystal would decompose, in its place", "solid ZnO from the Materials Project", "solid In₂O₃ from the Materials Project", "solid ZnGa₂O₄ from the Materials Project", "solid Er₃Ga₅O₁₂ from the Materials Project"]}}, "bader_charges": {"method": "Bader's partition of r²SCAN's density in our DFT code, on VASP's structures and spins, in units of e. They are usually much smaller than formal charges.", "by_the_cell's_charge": {"0": {"guest": 2.21, "atom_that_it_replaces": 1.96, "nearest_neighbours": [{"element": "O", "count": 7, "mean_charge": -1.35, "in_the_perfect_crystal": -1.31}]}}}, "second_code": {"method": "Our DFT code repeated the stable states in r²SCAN as single points on VASP's structures and spins, with its own PAW files and its own energies of the elements. It then searched each for a lower electronic state, with the spin free and the atoms held. The structures, the band edges, any change in a larger supercell and any hydrogen-like estimate are taken from the first calculation, so those aren't checked. For a localised carrier only the closed shell at its structure was repeated, since its energy is taken from that.", "formation_energy_from_the_elements_in_mid_gap": {"VASP_eV": -4.96, "dft_eV": -4.59, "difference_as_percent": 7.4}, "search_by_charge": {"0": "It found no state more than 0.05 eV lower."}}}, "HSE06": {"method": {"name": "HSE06 supercell at one k-point, with the atoms relaxed from where r²SCAN left them after a search in PBEsol, and also from where the other hybrid did, and corrected for its size, with the 4f electrons of Er held in the core, as many as Er³⁺ has", "program": "Our DFT code, after the semilocal runs in VASP 6.6.1, with our own scripts for the search, the relaxations and the size correction", "known_error": "As it's run here, against 18 measured levels of s and p elements on a site (13 in Si or Ge), this method was 0.08 eV off on average, or 9% of the gap (36% at worst), and mostly too high, where guessing mid-gap is 32% off. That passed our mark. The tests of the method as it's run here weren't blind: the calculation, and our rules for which values count, were refined after results on those cases had been seen, though nothing was fitted to them. Any level at which the 4f shell of Er gains or loses an electron is missing, and so is any charge that needs one."}, "values": {"stable_charges": null, "transition_levels": null}}, "DD-RSH-CAM": {"method": {"name": "DD-RSH-CAM supercell at one k-point, with the atoms relaxed from where r²SCAN left them after a search in PBEsol, and corrected for its size, with the 4f electrons of Er held in the core, as many as Er³⁺ has", "program": "Our DFT code, after the semilocal runs in VASP 6.6.1, with our own scripts for the search, the relaxations and the size correction", "known_error": "As it's run here, against 16 measured levels of s and p elements on a site (13 in Si or Ge), this method was 0.10 eV off on average, or 10% of the gap (42% at worst), and mostly too high, where guessing mid-gap is 31% off. That passed our mark. It gave no value for 2 more. The tests of the method as it's run here weren't blind: the calculation, and our rules for which values count, were refined after results on those cases had been seen, though nothing was fitted to them. Any level at which the 4f shell of Er gains or loses an electron is missing, and so is any charge that needs one."}, "values": {"host_band_gap_eV": 4.49, "stable_charges": [1, 0], "further_charges_may_be_stable": true, "transition_levels": [{"charges": "+1/0", "above_valence_band_eV": 1.13, "below_conduction_band_eV": 3.36}], "capture_of_a_carrier": {"charge_before": 1, "captures": "electron", "zero_phonon_line_eV": 3.36, "relaxation_energy_eV": 1.34, "mean_phonon_energy_meV": 40, "huang_rhys_factor": 33.6, "classical_barrier_to_nonradiative_capture_eV": 0.76, "emission_peak_if_radiative_eV": 2.02, "emission_width_at_300_K_eV": 0.68}}}}, "formation_energy_from_the_elements_in_mid_gap": {"about": "The guest comes from its element at 0 K, and any atom that it replaces returns to its own, so no compound limits their chemical potentials. The Fermi level is in the middle of HSE06's gap, and each method has its own lowest charge there. The elements have r²SCAN's structures and magnetic orders in each method, but for weak moments and moves worth under 0.05 eV, and any change that r²SCAN found in a larger supercell is added in each. Unless it's noted otherwise, the r²SCAN and rev-vdW-DF2 values are VASP's, shifted by our DFT code's difference from it on single points in r²SCAN. The HSE06 value comes from the same code and supercells as its levels, with no dispersion forces. The rev-vdW-DF2 value comes from single points in VASP on r²SCAN's structures and spins, at each charge within 0.5 eV of the lowest in r²SCAN. HSE06's and rev-vdW-DF2's formation energies haven't been checked against measurements. The shift of VASP's values is 0.37 eV upwards. The 4f electrons of Er are held in the core, in the metal too, which may move all these values alike by some tenths of an eV.", "r²SCAN": {"program": "VASP, shifted towards our DFT code", "charge": 0, "energy_eV": -4.59}, "HSE06": {"no_value": "It isn't settled in this method."}, "rev-vdW-DF2": {"program": "VASP, shifted towards our DFT code", "charge": 0, "energy_eV": -4.53}, "agreement": {"on_the_sign": "they agree", "spread_eV": 0.06, "spread_as_percent_of_the_mean_size": 1}}, "explaining_quantities": {"about": "These are for the first supercell, and the charges that came out stable, except those whose energy is only an estimate. Each functional relaxes from the last one's structure, and stops once it's predicted to gain under 8 meV more (16 in r²SCAN, after its first step), so distances may be a few hundredths of an Å off its own minimum, or still the last one's. One k-point can split bonds that should be equal, by as much as 6% for a soft centre in a narrow gap, and so a splitting of that size doesn't show a real distortion. A guest's move off its site may be false too. Orbitals are Kohn–Sham ones at the supercell's one k-point, which misses the band edges, and count from that functional's own valence-band top with no correction for the cell's charge, so they aren't transition levels. The nearest atoms needn't all be bonded.", "host_band_edges_on_r²SCAN's_structure_with_the_mean_potentials_aligned": {"r²SCAN": {"valence_band_top_eV": 0.0, "conduction_band_bottom_eV": 1.76}, "HSE06": {"valence_band_top_eV": -0.96, "conduction_band_bottom_eV": 2.07}}, "host_static_permittivity_in_r²SCAN_principal_values": [9.4, 9.4, 13.0], "r²SCAN": {"moments_and_shares": "within VASP's atomic spheres", "nearest_atoms_of_the_replaced_atom_Å": {"O": [2.18, 2.19, 2.19, 2.19, 2.19, 2.19]}, "by_charge": {"+1": {"is_settled": false, "nearest_atoms_Å": {"O": [2.23, 2.24, 2.25, 2.26, 2.27, 2.27, 2.63]}, "guest_off_its_site_Å": 0.2, "largest_move_of_a_host_atom_Å": 0.23, "percent_of_the_trapped_carrier_on_the_guest": 0}, "0": {"nearest_atoms_Å": {"O": [2.23, 2.23, 2.23, 2.28, 2.28, 2.28, 2.67]}, "guest_off_its_site_Å": 0.18, "largest_move_of_a_host_atom_Å": 0.19, "the_cell's_moment_μB": 0, "highest_filled_orbital": {"percent_on_the_guest": 0}, "lowest_empty_orbital": {"eV": 2.83, "percent_on_the_guest": 1}}}}, "HSE06": {"moments_and_shares": "Hirshfeld's and Voronoi's, in our DFT code", "nearest_atoms_of_the_replaced_atom_Å": {"O": [2.18, 2.18, 2.18, 2.18, 2.19, 2.19]}, "by_charge": {"0": {"is_settled": false, "nearest_atoms_Å": {"O": [2.24, 2.24, 2.24, 2.29, 2.29, 2.29, 2.68]}, "guest_off_its_site_Å": 0.15, "largest_move_of_a_host_atom_Å": 0.2, "the_cell's_moment_μB": 0, "highest_filled_orbital": {"percent_on_the_guest": 0}, "lowest_empty_orbital": {"eV": 4.15, "percent_on_the_guest": 0}}}}, "DD-RSH-CAM": {"moments_and_shares": "Hirshfeld's and Voronoi's, in our DFT code", "nearest_atoms_of_the_replaced_atom_Å": {"O": [2.18, 2.18, 2.18, 2.18, 2.19, 2.19]}, "by_charge": {"+2": {"is_settled": false, "nearest_atoms_Å": {"O": [2.14, 2.15, 2.25, 2.27, 2.28, 2.33, 2.44]}, "guest_off_its_site_Å": 0.38, "the_cell's_moment_μB": 0, "highest_filled_orbital": {"eV": 0.14, "percent_on_the_guest": 0}, "lowest_empty_orbital": {"eV": 5.34, "percent_on_the_guest": 1}}, "+1": {"nearest_atoms_Å": {"O": [2.25, 2.25, 2.27, 2.28, 2.28, 2.3, 2.66]}, "guest_off_its_site_Å": 0.13, "largest_move_of_a_host_atom_Å": 0.24, "the_cell's_moment_μB": 1, "moment_on_the_guest_μB": 0.0, "highest_filled_orbital": {"eV": -0.03, "percent_on_the_guest": 0}, "lowest_empty_orbital": {"eV": 3.5, "percent_on_the_guest": 0}}, "0": {"nearest_atoms_Å": {"O": [2.25, 2.25, 2.25, 2.29, 2.3, 2.3, 2.69]}, "guest_off_its_site_Å": 0.15, "largest_move_of_a_host_atom_Å": 0.19, "the_cell's_moment_μB": 0, "highest_filled_orbital": {"eV": -0.06, "percent_on_the_guest": 0}, "lowest_empty_orbital": {"eV": 5.63, "percent_on_the_guest": 0}}}}}, "structure": {"host": {"relaxed_in": "r²SCAN", "relaxed_by": "our DFT code", "cell": {"a": 3.311, "c": 25.765}, "sites": [["Zn", "3a", 0, 0, 0], ["In", "3a", 0, 0, 0.2157], ["Ga", "3a", 0, 0, 0.4317], ["O", "3a", 0, 0, 0.0977], ["O", "3a", 0, 0, 0.3553], ["O", "3a", 0, 0, 0.5074], ["O", "3a", 0, 0, 0.9235]], "starting_structure": "a calculated one from the Materials Project"}, "defect_in_r²SCAN": {"supercell_vectors_Å": [[-4.966, -8.601, 0.0], [4.966, -8.601, 0.0], [-1.655, -4.779, 8.588]], "the_16_nearest_atoms_from_the_guest_by_charge_Å": {"+1, not settled": [["O", 1.76, -1.02, -0.9], ["O", -1.79, -1.02, -0.87], ["O", -0.05, 2.04, -0.94], ["O", 1.64, 0.97, 1.22], ["O", -1.65, 0.95, 1.24], ["O", 0.0, -1.91, 1.23], ["O", 0.0, -0.02, -2.63], ["In", 1.65, 2.88, 0.18], ["In", -1.65, -2.88, 0.23], ["In", 3.33, 0.0, 0.22], ["In", -3.33, 0.01, 0.26], ["In", -1.66, 2.88, 0.26], ["In", 1.66, -2.89, 0.21], ["Ga", 0.04, 1.91, -2.84], ["Ga", -1.68, -0.98, -2.82], ["Ga", 1.68, -0.97, -2.83]], "0": [["O", -1.77, -1.01, -0.92], ["O", -0.01, 2.04, -0.92], ["O", 1.77, -1.02, -0.91], ["O", -1.67, 0.96, 1.22], ["O", -0.01, -1.92, 1.23], ["O", 1.66, 0.97, 1.23], ["O", 0.0, 0.0, -2.67], ["In", -1.67, -2.88, 0.18], ["In", 1.66, 2.88, 0.19], ["In", 3.33, 0.0, 0.2], ["In", 1.66, -2.88, 0.2], ["In", -1.66, 2.89, 0.21], ["In", -3.33, 0.0, 0.21], ["Ga", 1.68, -0.97, -2.84], ["Ga", -1.67, -0.97, -2.85], ["Ga", 0.0, 1.94, -2.85]]}}}, "notes": {"on all the methods": ["Charges from +2 to −2 were calculated, in a supercell of 63 atoms whose images lie 9.9 Å apart. There, at one mean-value k-point, away from Γ, VASP relaxed 29 defect structures with PBEsol, and then, with r²SCAN, the best at each charge that the defect held. A relaxation stops, often at its first step in the second functional, once it is predicted to gain under 4 meV more in the first or 8 meV in the second (16 after its first step), and that gain is counted. One that runs out of steps may have up to 50 meV left. The size correction (after Kumagai and Oba) uses a static permittivity of 9.4 to 13.0 by axis. Of the structures in PBEsol, 4 began from random distortions, at a charge of 0. Where PBEsol left other forms near the best there, the lowest few were relaxed in r²SCAN too. That stage found no clearly lower state that is counted.", "An electron that might trap itself beside it wasn't sought.", "Every value leaves out spin–orbit coupling, which in r²SCAN narrows the host's gap by 0.02 eV (1%).", "The host was relaxed with its symmetry kept. On a coarser k-mesh that both codes took, VASP's gap with the supercell's PAW files differs from our DFT code's in HSE06 by −0.051 eV (−1.7%), and in DD-RSH-CAM by −0.065 eV (−1.5%). The conduction-band bottom is set by our DFT code's gap, so depths below it from VASP's cells would change by as much against VASP's own.", "DD-RSH-CAM's share of exact exchange comes from the electronic permittivity in r²SCAN, and wasn't made self-consistent. Fitted to the screening in the random-phase approximation on r²SCAN's bands, its inverse range is 1.45 Å⁻¹.", "The search can still miss a lower structure. In 91 settled defects of a random sample, twelve further random starting structures at each charge that they held lowered the least energy at some Fermi level by over 0.1 eV in 11, in r²SCAN's first supercell. The median of those falls was 0.4 eV (17% of the gap), and the largest 1.9 eV. Counting unstable charges too, 27 of 424 states fell by over 0.1 eV. This record's values include no such further random structures.", "To scale any error here, 0.1 eV is 3.3% of this crystal's gap in HSE06. The tests and other runs of ours that the methods' notes cite mostly used earlier builds of the programs."], "on r²SCAN": ["Aligned by the mean electrostatic potential, HSE06's valence-band top lies 0.96 eV below r²SCAN's, and its conduction-band bottom 0.32 eV above r²SCAN's, whose gap is 1.76 eV with the supercell's settings. Unless it is said below, a deep level stays put while those edges move, so its depth changes by that edge's shift.", "With r²SCAN, VASP also ran the states that are stable or nearly so in a larger supercell, of 175 atoms whose images lie 12.8 Å apart, but at a charge of +1, a carrier that was held in the first cell didn't stay localised there by our test, which can be too strict. So they all keep the first cell's energies, of which that state's is less sure than usual. In the larger cell the trapped hole spread out. So it isn't settled that the hole traps itself, and its trapped structure may come from the first cell's small size.", "At a charge of 0, it has 7 O at 2.23 to 2.67 Å, where In had 6 O at 2.19 Å. At a charge of +1 the defect has the localised hole. 27% of its orbital is on one Zn, with 50% in all on four O nearby. The Zn's 4 bonds to O, of 1.97 to 2.01 Å, shorten by between 0.00 and 0.03 Å.", "These energies put the crystal 22 meV per atom above its competing phases of other formulas, which is within the functional's error, so it is taken as level with them, which narrows the chemical potentials' range or fixes them.", "The following capture's numbers are only for information, and aren't settled, since the energy of one of its two charges isn't. At a charge of +1 the defect can capture an electron from the conduction-band bottom, which frees 2.69 eV. The atoms then move, by 2.0 amu^½ Å in mass-weighted distance, and give 0.67 eV to phonons, so the emission peaks at 2.02 eV. Of that relaxation, 0.28 eV is the correction for the cell's size, mostly for the ions' polarisation beyond it. The motion and its forces are only those within the cell. By the forces that set off that motion, the phonons' mean energy is 56 meV, and so the Huang–Rhys factor is 12. That makes the band 0.46 eV wide at half its height in the cold, and 0.51 eV at 300 K. The two states' parabolas cross 1.5 eV up, which is the classical barrier to capture without light. Any error in HSE06's gap passes into these energies.", "The 4f electrons of Er are held in the core, so any band edge, level or trapping that they would bring is left out.", "At a charge of +1 the hole was trapped only in the first supercell, so it may be shallow, and that charge's energy and levels aren't settled. Whether a charge more positive than 0 is stable isn't known, since that turns on an energy that this method can't give.", "These numbers aren't settled, and are only for information. A localised carrier's energy is from an orbital of the distorted cell without it, and moves with its band edge from r²SCAN to HSE06. Counted from the valence-band top, the runs put the level (+1/0) at 0.34 eV.", "O₂ is taken as no richer than at 1000 K and 1 bar, and all else is at 0 K.", "HSE06 often makes so wide a gap too narrow, by a few tenths of an eV or, in the widest, by over 2 eV, so levels may lie further from one edge or both than is given, and one just inside the true gap may be missed. The edges' error also passes into the formation energies of charged states, and of those with a shallow or localised carrier.", "The chemical potentials rest on energies at 0 K in r²SCAN, by our DFT code, of the elements, the host and any competing phases, each relaxed within its symmetry and searched for lower magnetic states in small cells. Those phases were picked from lists of known and predicted crystals by earlier calculations and learned potentials' estimates, so one may have been missed. Unmeasured cells that seem to be only the host with a little of the guest weren't counted.", "The formation energy depends only on the difference between the two chemical potentials, and other pairs may give the same.", "In our DFT code's runs too the 4f electrons of Er were held in the core, which can put a potential that is counted from the metal some tenths of an eV off.", "Only the nearest neighbours are listed, so longer bonds may be left out."], "on HSE06": ["Our DFT code then relaxed the perfect cell and four of the defect's structures in HSE06, on the same lattice. The perfect cell's atoms moved by up to 0.01 Å, which gained 0.02 eV, and the defect's structures were given the same moves beforehand. The valence-band top and the gap of 3.06 eV are HSE06's by our DFT code for the crystal's own cell, whose atoms were relaxed likewise, but on a k-mesh and with its symmetry kept. That widened the gap by 0.03 eV.", "At each structure's end our DFT code searched for a lower electronic state, with the net spin free. The atoms were held in that search, so it can miss a state that is lower only once they have moved. For the states that count it found none more than 0.03 eV lower.", "At a charge of +1 the defect was also relaxed from the structure and spin that it has in DD-RSH-CAM, which gave no clearly lower state that it holds tightly.", "With r²SCAN, VASP also ran the states that are stable or nearly so in a larger supercell, of 175 atoms whose images lie 12.8 Å apart, but at a charge of +1, a carrier that was held in the first cell didn't stay localised there by our test, which can be too strict. So they all keep the first cell's energies, of which that state's is less sure than usual.", "Its levels in HSE06 aren't settled, since the study in r²SCAN, with self-interaction taken out, traps a hole on it, and the hybrid binds it less than that study does, and by under 0.6 eV if at all, starting from a structure from that study.", "Counting from the valence-band top, the study from r²SCAN's energies, in HSE06's gap of 3.03 eV on r²SCAN's structure, has (+1/0) at 0.33 eV. That study's energy at a charge of +1 isn't plain r²SCAN's, whose self-interaction tends to spread a carrier. The trapped hole's energy is taken from its orbital, as calculated in the same structure without that carrier. Not all of that study's levels are settled.", "These further numbers aren't settled. By HSE06's own states, at +2, +1 and 0, (+1/0) lies 0.09 eV above the valence-band top. The energy of so spread a hole depends on the cell. At its one k-point, the perfect crystal's highest filled level lies 0.13 eV below the valence-band top, and the hole gains up to 0.18 eV by exchange with itself."], "on DD-RSH-CAM": ["Our DFT code then relaxed the perfect cell and three of the defect's structures in DD-RSH-CAM, on the same lattice. The perfect cell's atoms moved by up to 0.02 Å, which gained 0.06 eV, and the defect's structures were given the same moves beforehand. The valence-band top and the gap of 4.49 eV are DD-RSH-CAM's by our DFT code for the crystal's own cell, whose atoms were relaxed likewise, but on a k-mesh and with its symmetry kept. That widened the gap by 0.06 eV. DD-RSH-CAM's share of exact exchange falls from 100% at short range to 24% at long range, which is the inverse of the crystal's electronic permittivity, and is half way between at 0.3 Å.", "At a charge of +2, some of the holes are in a bond between the host's own O atoms. In DD-RSH-CAM the lowest such bond that we found in the perfect crystal, calculated likewise, has its own level (+2/0) 1.17 eV above the valence-band top. The defect's state in DD-RSH-CAM lies 0.23 eV higher than it would with such holes in such bonds far away (by that bond's energy in the first supercell), so they are taken as the host's, and that method counts no charge from +2 up. Whether a charge more positive than +1 is stable isn't known.", "At each structure's end our DFT code searched for a lower electronic state, with the net spin free. The atoms were held in that search, so it can miss a state that is lower only once they have moved. For the states that count it found none more than 0.03 eV lower.", "With r²SCAN, VASP also ran the states that are stable or nearly so in a larger supercell, of 175 atoms whose images lie 12.8 Å apart, but at a charge of +1, a carrier that was held in the first cell didn't stay localised there by our test, which can be too strict. So they all keep the first cell's energies, of which that state's is less sure than usual.", "As the Fermi level rises through the gap, the defect's charge seems to go from +2 to +1, then 0. (+2/+1) isn't settled, and came out 0.86 eV above the valence-band top and 3.63 eV below the conduction-band bottom. (+1/0) lies 1.13 eV above the valence-band top and 3.36 eV below the conduction-band bottom. No negative state was found to be stable in the gap.", "Counting from the valence-band top, the study from r²SCAN's energies, in HSE06's gap of 3.0 eV, has (+1/0) at 0.33 eV. That puts (+1/0) 2.69 eV below HSE06's conduction-band bottom. That study's energy at a charge of +1 isn't plain r²SCAN's, whose self-interaction tends to spread a carrier. The trapped hole's energy is taken from its orbital, as calculated in the same structure without that carrier. Not all of that study's levels are settled.", "At a charge of 0, it has 7 O at 2.25 to 2.69 Å, where In had 6 O at 2.18 Å. At a charge of +1, with one unpaired electron and 86% of the atoms' spin on one O, it has 7 O at 2.25 to 2.66 Å, where In had 6 O at 2.18 Å. At a charge of +2, it has 7 O at 2.14 to 2.44 Å, where In had 6 O at 2.18 Å, and lies 0.4 Å off the site, and 2 O atoms have moved 1.0 Å off their sites, and two O have formed a bond of 1.46 Å.", "The defect's own relaxation in DD-RSH-CAM gained 0.12 eV at +2, 0.57 eV at +1 and 0.03 eV at 0. With self-interaction taken out, the study in r²SCAN traps a hole 0.33 eV from the valence-band top, at a charge of +1. Methods can differ by half an eV or more on such a carrier, even on one structure.", "At a charge of +1 the defect can capture an electron from the conduction-band bottom, which frees 3.36 eV. The atoms then move, by 3.7 amu^½ Å in mass-weighted distance, and give 1.34 eV to phonons, so the emission peaks at 2.02 eV. Of that relaxation, 0.22 eV is the correction for the cell's size, mostly for the ions' polarisation beyond it. The motion and its forces are only those within the cell. By the forces that set off that motion, the phonons' mean energy is 40 meV, and so the Huang–Rhys factor is 34. That makes the band 0.55 eV wide at half its height in the cold, and 0.68 eV at 300 K. The two states' parabolas cross 0.76 eV up, which is the classical barrier to capture without light. Any error in DD-RSH-CAM's gap passes into these energies. Stiff modes rule the phonons' mean energy, so the Huang–Rhys factor is a lower bound. This isn't the light of a transition within Er's own d or f shells, which wasn't calculated. This hybrid's light, as it's calculated here, wasn't checked against measurement. In r²SCAN a carrier at a charge of +1 didn't stay localised in the larger supercell. The hybrid wasn't run there, so the first cell's small size may be what holds its own, and this capture's numbers are less sure.", "The 4f electrons of Er are held in the core, so any band edge, level or trapping that they would bring is left out.", "In the study in r²SCAN, the last hole at a charge of +1 is bound hardly more deeply, if at all, than one that traps itself in the perfect crystal, which gains perhaps 0.25 eV with its self-interaction avoided. So it may belong or pass to the host, and that charge may not be stable. In our tests on oxides of Zn, Cd or main-group metals, DD-RSH-CAM's gap was usually wider than the measured one, in nine of them by 0.7 eV on average. So this gap may be too wide, and levels may lie nearer one edge or both than is given.", "The search can miss holes that are trapped on separate anions, and the hybrid was given a further start for them only where its notes say so, on one choice of atoms. So a state with several holes may lie lower than any here, by some tenths of an eV or more, which would move or add levels on the valence band's side.", "This Er has no valence electron left to give once the defect's charge is 0, so at +2 the further holes are on the host's atoms.", "Only the nearest neighbours are listed, so longer bonds may be left out."]}, "run_times": ["HSE06 single point, with a search for lower states, in our DFT code (63 atoms): 171 s on 8 vCPUs (AMD EPYC).", "HSE06 relaxation, with a search for lower states, in our DFT code (63 atoms): 124 s on 8 vCPUs (AMD EPYC).", "HSE06 band edges of the host in our DFT code (7 atoms): 11 s on 16 vCPUs (AMD EPYC).", "HSE06 relaxation of the host's own cell in our DFT code (7 atoms): 36 s on 8 vCPUs (AMD EPYC).", "HSE06 band edges of the host in our DFT code (7 atoms): 19 s on 8 vCPUs (AMD EPYC).", "HSE06 relaxation, with a search for lower states, in our DFT code, 4 runs (63 atoms): 17 to 63 s each on one H100.", "DD-RSH-CAM single point, with a search for lower states, in our DFT code (63 atoms): 296 s on 8 vCPUs (AMD EPYC).", "DD-RSH-CAM relaxation, with a search for lower states, in our DFT code (63 atoms): 214 s on 8 vCPUs (AMD EPYC).", "DD-RSH-CAM band edges of the host in our DFT code (7 atoms): 19 s on 16 vCPUs (AMD EPYC).", "DD-RSH-CAM relaxation of the host's own cell in our DFT code (7 atoms): 60 s on 8 vCPUs (AMD EPYC).", "DD-RSH-CAM band edges of the host in our DFT code (7 atoms): 63 s on 8 vCPUs (Intel Xeon).", "DD-RSH-CAM relaxation, with a search for lower states, in our DFT code, 4 runs (63 atoms): 19 to 64 s each on one H100.", "DD-RSH-CAM single point, with a search for lower states, in our DFT code (63 atoms): 15 s on one H100.", "r²SCAN single point, with a search for lower states, in our DFT code, 3 runs (63 atoms): 30 to 51 s each on 8 vCPUs (AMD EPYC, Intel Xeon).", "r²SCAN single point of a reference in our DFT code, 2 runs (1 to 2 atoms): 4 to 5 s each on 8 vCPUs (AMD EPYC)."]}